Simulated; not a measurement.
{"formula": "Zn2GaPN4", "space_group": "I-4", "property": "surface energy and band edges", "of": {"face": "(0 0 1)", "terminations": ["half a plane of N, with ZnP at 0.96 Å beneath it as cut", "half a plane of N, with ZnGa at 1.16 Å beneath it as cut"]}, "method": {"name": "r²SCAN on a slab, with HSE06 for the band edges that are marked so", "program": "dft", "known_error": "In our tests on ten faces, ionisation energies were on average 0.4 eV off in HSE06 and 0.8 in r²SCAN, and up to 1.1 and 1.7 too low (MgO), and seven faces' affinities 0.3 and 0.4 eV off on average, and up to 0.9 and 1.2; the surface energy is untested."}, "notes": ["The band edges given are the crystal's own.", "Broken P–N bonds may be left dangling, and a face that rebonds can have a far lower energy and other band edges.", "The surface stress is rough: in our test on one face of a metal, it went from 0.8 to 1.9 N/m with the mesh and the thickness.", "The cut leaves half of one plane on each side, and a face that ends in a whole plane can have very different values.", "The cut breaks 10.0 Zn–N (2.02 to 2.05 Å), 5.0 Ga–N (1.93 Å) and 5.0 P–N (1.66 Å) bonds per nm², for the two new faces together.", "The slab's two sides differ, so its energy and stress are their means, and any pair of numbers is in the order of the terminations.", "The slab is bare and stoichiometric. A learned potential (PET-OMat) chose its cut and starting positions, from which r²SCAN relaxed it, with its middle held. A reconstruction may have been missed.", "The remaining notes are on the crystal's structure and ground state.", "The gap in r²SCAN is typically 20 to 30% too narrow, by our tests."], "caution": "Some of these results are doubtful; see the notes after them.", "structure": {"cell": {"a": 4.471, "c": 8.479}, "sites": [["Zn", "2a", 0, 0, 0], ["Zn", "2c", 0, 0.5, 0.25], ["Ga", "2b", 0, 0, 0.5], ["P", "2d", 0, 0.5, 0.75], ["N", "8g", 0.2047, 0.2784, 0.6363]], "relaxed_in": "r²SCAN", "starting_structure": "a calculated one from the Alexandria database", "slab": {"atoms": 80, "thickness_A": 21.2, "surface_cell": {"a": 6.32, "b": 6.32, "gamma": 90.0}}}, "values": {"mean_surface_energy_J_per_m2": 2.97, "ionisation_energy_eV": [7.58, 5.6], "electron_affinity_eV": [4.71, 2.74], "ionisation_energy_hse06_eV": [8.21, 6.05], "electron_affinity_hse06_eV": [4.32, 2.17], "work_function_eV": [6.47, 4.49], "mean_tensile_surface_stress_averaged_over_directions_N_per_m": 1.2, "outer_atoms_move_out_from_slab_middle_A": [{"N": -0.03}, {"N": -0.28}]}, "ground_state": {"method": "r²SCAN", "program": "dft", "energy_above_hull_meV_per_atom": 12, "magnetic_order": "none"}, "notes_on_the_results": {"notes": ["Relaxing forms new N–N bonds of 1.17 Å.", "The slab has no gap, because its faces have states of their own or charge passes between them. Moments or a larger reconstruction could open a gap and lower the energy.", "HSE06 was run on a mesh that is coarse for a slab with no gap, so its band edges are less sure.", "Another cut of this face gives 2.98 J/m², as the mean of its two sides.", "The remaining notes are on the crystal's structure and ground state.", "The crystal lies 12 meV per atom above another structure of this formula, one from our own calculations in space group Pc."]}, "run_times": {"this_property": ["The learned potential PET-OMat, first guess at the structure, which DFT may not use (8 atoms): 13 s on 4 vCPUs (AMD EPYC).", "The learned potential PET-OMat, screening and relaxations of candidate slabs, 4 runs (at most 128 atoms): from 60 s (1 face) to 7.7 min (14 faces) on 16 vCPUs (AMD EPYC), summing to 11 min.", "r²SCAN single point, 25 runs: from 22 s (40 atoms, 25 k-points, cell with vacuum) to 5.2 min (80 atoms, 77 k-points, cell with vacuum) on 16 vCPUs, summing to 33 min.", "r²SCAN single point, 8 runs: from 7 s (8 atoms, 128 k-points) to 29 s (64 atoms, 4 k-points, cell with vacuum) on 4 vCPUs, summing to 2.4 min.", "r²SCAN relaxation in a fixed cell, 11 runs (cell with vacuum): from 12 s (24 atoms, 16 k-points, 5 steps) to 2.5 min (80 atoms, 35 k-points, 5 steps) on 16 vCPUs (AMD EPYC), summing to 9.7 min.", "HSE06 single point with band energies (8 atoms, 5×5×5 k-mesh, bands at 3 k-points): 10 s on 16 vCPUs (AMD EPYC).", "r²SCAN single point with band energies, 2 runs (8 atoms, bands at 1 k-point): 6 s (75 k-points) and 7 s (5×5×5 k-mesh) on 4 vCPUs (Intel Xeon).", "r²SCAN single point with band energies (96 atoms, 12 k-points, bands at 16 k-points, cell with vacuum): 80 s on 16 vCPUs (AMD EPYC).", "HSE06 single point, 4 runs (cell with vacuum): from 4.3 min (24 atoms, 25 k-points) to 39 min (48 atoms, 12 k-points) on 16 vCPUs (AMD EPYC), summing to 80 min.", "Together these used 36 vCPU-hours.", "These runs were for 6 cuts of its faces together."]}}